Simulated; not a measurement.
{"formula": "Cd2Ge2As3P", "space_group": "C2", "property": "point defect", "of": {"defect": "interstitial H"}, "method": {"name": "HSE06 supercell at one k-point, with the atoms held where r²SCAN+rVV10 left them after a search in PBEsol, and corrected for its size", "program": "VASP 6.6.1, with our DFT code for the band gap and the permittivities, and pydefect 0.10.1 for the correction", "known_error": "Hydrogen's levels were 0.09 eV from measured ones on average in eight semiconductors."}, "notes": ["Charges from +1 to −1 were calculated, in a supercell of 48 atoms whose images lie 10.9 Å apart. There, at one mean-value k-point, away from Γ, VASP relaxed eleven defect structures with PBEsol, and then, with r²SCAN+rVV10, the best at each charge that the defect held. A relaxation stops, often at its first step in the second functional, once it is predicted to gain under 4 meV more in the first or 8 meV in the second, and that gain is counted. One that runs out of steps may have up to 50 meV left. The size correction (after Kumagai and Oba) uses a static permittivity of 13.7 to 14.2 by axis, from our DFT code's perturbation theory with r²SCAN. That functional gives this crystal a direct gap of only 0.45 eV, so the permittivity is a rough one, from a coarse k-mesh that avoids the points of high symmetry.", "Only its likeliest places were calculated, so a lower one may have been missed. Only the nearest neighbours are listed, so longer bonds may be left out.", "A shallow level's depth isn't the hybrid's own, since the model takes its mass and permittivity from the study in r²SCAN."], "caution": "The crystal's structure or ground state is in some doubt; see the notes after the results.", "values": {"host_band_gap_eV": 0.82, "stable_charges": [1, 0], "transition_levels": [{"charges": "+1/0", "above_valence_band_eV": 0.82, "below_conduction_band_eV": 0.0, "kind": "shallow donor"}]}, "structure": {"cell": {"a": 12.538, "b": 5.921, "c": 5.879, "beta": 117.47}, "sites": [["Cd", "4c", 0.1205, 0, 0.8608], ["Ge", "4c", 0.1236, 0.5125, 0.3781], ["As", "2a", 0, 0.2878, 0], ["As", "4c", 0.2505, 0.2608, 0.7244], ["P", "2b", 0, 0.7225, 0.5]], "relaxed_in": "r²SCAN+rVV10", "starting_structure": "a calculated one from the Open Quantum Materials Database"}, "ground_state": {"method": "r²SCAN+rVV10", "program": "our DFT code", "energy_above_hull_meV_per_atom": 2, "magnetic_order": "none"}, "notes_on_the_results": {"notes": ["VASP then ran HSE06 on three of the defect's structures and on the perfect cell, with the atoms held. Those are the states that were stable in r²SCAN or might become so, and the hybrid hasn't tested any other charge. The valence-band top is the perfect cell's highest level, moved by r²SCAN's step from its k-point to the true top, and the gap of 0.8 eV is HSE06's by our DFT code.", "As the Fermi level rises through the gap, the defect's charge goes from +1 to 0. (+1/0) is shallow: no deeper state of its electron was found, and a hydrogen-like model with a calculated band mass of 0.07 free-electron masses binds it by under 0.01 eV. No negative state was found to be stable in the gap (though the crossing (+1/−1) lies only 0.21 eV inside the conduction band).", "Counting from the valence-band top, the study from r²SCAN+rVV10's energies, in the same gap, has (+1/0) shallow, under 0.01 eV from the conduction-band bottom by a hydrogen-like model.", "At a charge of +1, it has 1 P at 1.43 Å.", "The remaining notes are on the crystal's structure and ground state.", "In r²SCAN+rVV10, a gap as narrow as this crystal's is often half the real one, or less."]}, "run_times": {"this_property": ["Our DFT code, r²SCAN single point, 2 runs (8 atoms): 12 s (48 k-points) and 16 s (200 k-points) on 4 vCPUs (Intel Xeon 6975P-C).", "Our DFT code, r²SCAN single point with band energies, 3 runs (8 atoms): from 11 s (135 k-points, bands at 5 k-points) to 31 s (135 k-points, bands at 172 k-points) on 4 vCPUs, summing to 60 s.", "Our DFT code, HSE06 single point with band energies (8 atoms, 75 k-points, bands at 2 k-points): 69 s on 16 vCPUs (AMD EPYC).", "Our DFT code, r²SCAN DFPT permittivity and Born charges with their ground state (8 atoms, 50 k-points): 1.9 min on 16 vCPUs (AMD EPYC).", "Our DFT code, r²SCAN DFPT Γ-point phonons with their ground state (8 atoms, 50 k-points): 13 min on 16 vCPUs (AMD EPYC).", "pydefect, finite-size charge corrections, 14 runs: 2 s each on 4 vCPUs, summing to 28 s.", "Its runs, timed or not, include those on the perfect crystal, and the semilocal search for the defect's structures."]}}